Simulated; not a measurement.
{"material": "amorphous Zn₇₁Mg₂₉ oxide", "family": "amorphous oxide semiconductors", "design": {"base": "Zn", "second": "Mg", "second_percent": 29, "third": null, "third_percent": 0, "fourth": null, "fourth_percent": 0}, "nominal_atomic_percent": {"Mg": 14.5, "O": 50.0, "Zn": 35.5}, "method": "One cell of this glass, which learned potentials quenched from the melt and DFT then relaxed. One cell's values scatter about the glass's. Springs kept the hot anions from pairing. So fast a quench leaves more disorder than a real glass has, and the composition may really crystallise or unmix. VASP then calculated the cells in r²SCAN+rVV10 at one k-point, without spin. A cell counts as relaxed if no force is over 0.15 eV/Å. A learned potential proposes how the ions follow a strain or a field, and directions in which it slides are pinned. That can leave one cell's modulus a fifth too high. The moduli are Voigt's averages, an upper bound. Neighbours are counted within 1.32 times the cation's usual distance to its three nearest anions, and their means are over the cations. The mean bond length averages each kind of bond's median. The formation energy is from the elements' crystals and molecules, whose runs had their own cutoff and k-meshes, with no correction. The electrons' responses are plain r²SCAN's. The spectrum is of independent electrons on a finer mesh, with the empty bands raised by HSE06's shift. Tauc's line is fitted where α is 30,000 to 200,000 per cm, and no gap is given where it ends well below the cells' lowest transitions. The index is at 633 nm, from ε∞ in a finite field, with that spectrum's dispersion.", "check_against_measurements": {"summary": "Against measurements on dense films and bulk glasses of oxides and oxynitrides, this method's mean error, and its root-mean-square error in a change, were: density 1% low and 5% (45 cases); Young's modulus 18% low and 21% (29 cases); index 1% high and 3% (34 cases); dielectric constant κ 3% low and 37% (76 cases); Tauc gap 13% low and 23% (31 cases, and 1 with no value). Over amorphous materials of all sorts, they were 1% high and 2% for 50 bond lengths, and 1% high and 13% for 53 coordination numbers. No formation energy or thermal conductivity was compared.", "properties": {"density": {"bar": "met", "least_change_taken_as_resolved": "12%"}, "Young's modulus": {"bar": "missed, with an error in a change of 21% (23% among films), against a bar of 11% and 64% for predicting no change", "least_change_taken_as_resolved": "26%"}, "refractive index": {"bar": "missed, with an error in a change of 4.1% among films, against a bar of 3.5% and 19% for predicting no change", "least_change_taken_as_resolved": "7%"}, "dielectric constant κ": {"bar": "missed, with an error in a change of 37% (45% among films), against a bar of 15% and 90% for predicting no change", "least_change_taken_as_resolved": "57%"}, "mean bond length": {"bar": "missed, with an error in a change of 2.7% among films, against a bar of 2% and 22% for predicting no change", "least_change_taken_as_resolved": "4%"}, "mean coordination number": {"bar": "missed, with an error in a change of 13% (15% among films), against a bar of 10% and 69% for predicting no change", "least_change_taken_as_resolved": "17%"}}}, "atoms_in_the_cell": {"Mg": 14, "O": 49, "Zn": 35}, "density_g_per_cm3": 4.658, "youngs_modulus_gpa": 88.147, "mean_coordination": 4.122, "mean_bond_length_angstrom": 1.983, "formation_energy_ev_per_atom": -1.877, "bulk_modulus_gpa": 82.258, "shear_modulus_gpa": 33.353, "failures": [], "structure_from_the_learned_potential": {"cubic_cell_side_angstrom": 10.69, "positions_angstrom": {"Mg": [[9.812, 9.058, 2.781], [5.179, 2.44, 8.91], [2.924, 2.089, 1.136], [9.007, 2.723, 4.557], [10.268, 5.738, 8.803], [1.388, 0.788, 6.724], [1.691, 3.34, 9.089], [5.484, 5.957, 1.982], [1.145, 2.416, 4.332], [1.898, 7.358, 2.234], [3.502, 3.27, 6.282], [3.872, 8.644, 7.854], [4.552, 8.721, 3.236], [5.851, 2.135, 1.284]], "O": [[4.623, 9.411, 9.764], [4.383, 2.381, 2.578], [8.362, 8.624, 1.556], [7.363, 2.712, 3.377], [9.198, 4.07, 8.624], [5.835, 8.743, 7.24], [10.048, 7.029, 10.251], [4.649, 5.258, 0.318], [1.837, 3.541, 0.364], [2.552, 4.786, 5.625], [9.801, 7.306, 7.531], [10.444, 1.741, 5.616], [4.401, 6.818, 8.572], [0.691, 9.809, 5.789], [3.476, 3.245, 8.258], [2.605, 1.719, 5.435], [9.584, 1.302, 0.309], [0.727, 8.828, 1.805], [4.26, 10.048, 4.936], [3.733, 10.199, 2.246], [0.632, 1.856, 8.284], [8.206, 3.072, 6.283], [2.973, 7.679, 3.806], [1.651, 1.401, 2.683], [1.942, 0.601, 0.054], [5.027, 5.222, 3.774], [7.717, 9.535, 9.726], [0.194, 9.432, 9.124], [2.337, 7.847, 6.871], [1.926, 5.431, 2.47], [10.35, 3.225, 3.243], [5.186, 2.497, 5.635], [7.25, 6.165, 6.473], [5.824, 0.998, 7.778], [9.578, 4.498, 0.897], [5.3, 7.884, 1.46], [9.426, 0.249, 3.167], [6.011, 4.175, 8.498], [9.166, 8.016, 4.303], [4.562, 1.541, 10.557], [2.421, 7.209, 0.323], [2.996, 10.535, 7.639], [7.464, 5.887, 2.144], [7.125, 3.311, 0.43], [7.231, 6.659, 9.796], [6.646, 0.348, 1.603], [7.579, 0.146, 5.232], [6.113, 7.97, 4.222], [1.387, 5.183, 8.545]], "Zn": [[8.786, 6.326, 0.737], [5.471, 3.284, 3.912], [7.583, 4.449, 7.464], [6.248, 10.059, 8.636], [2.451, 8.92, 5.211], [0.555, 4.245, 1.811], [4.146, 4.976, 8.777], [6.039, 6.195, 5.028], [0.619, 8.634, 7.372], [9.857, 2.669, 7.332], [8.116, 3.984, 2.125], [7.653, 7.607, 3.121], [8.835, 7.25, 5.932], [4.979, 10.296, 0.804], [0.286, 0.593, 9.736], [6.49, 4.903, 10.247], [9.117, 8.363, 9.12], [6.21, 9.44, 5.502], [6.854, 1.713, 6.285], [6.32, 7.024, 8.068], [6.866, 8.186, 0.328], [0.859, 8.225, 10.531], [7.458, 0.648, 3.325], [10.438, 1.558, 2.083], [2.695, 5.246, 0.557], [3.307, 0.291, 9.462], [9.712, 10.611, 5.127], [4.241, 7.495, 10.469], [4.279, 0.7, 6.41], [8.952, 3.108, 10.314], [3.586, 0.943, 3.716], [3.052, 5.676, 4.054], [1.877, 10.326, 1.754], [8.291, 10.538, 0.647], [2.143, 5.97, 7.034]]}}, "structure_relaxed_by_dft": {"cubic_cell_side_angstrom": 10.675, "positions_angstrom": {"Mg": [[9.798, 9.036, 2.777], [5.176, 2.433, 8.9], [2.916, 2.086, 1.135], [9.0, 2.73, 4.555], [10.257, 5.737, 8.797], [1.387, 0.787, 6.713], [1.686, 3.328, 9.071], [5.452, 5.944, 1.983], [1.153, 2.413, 4.323], [1.913, 7.357, 2.22], [3.499, 3.264, 6.269], [3.871, 8.632, 7.838], [4.553, 8.715, 3.243], [5.838, 2.119, 1.272]], "O": [[4.601, 9.386, 9.742], [4.379, 2.382, 2.564], [8.362, 8.588, 1.544], [7.363, 2.705, 3.385], [9.195, 4.07, 8.614], [5.826, 8.732, 7.232], [10.047, 7.019, 10.247], [4.635, 5.262, 0.309], [1.828, 3.529, 0.352], [2.526, 4.768, 5.625], [9.784, 7.289, 7.53], [10.439, 1.749, 5.604], [4.386, 6.798, 8.536], [0.691, 9.801, 5.774], [3.469, 3.217, 8.243], [2.607, 1.713, 5.425], [9.567, 1.307, 0.309], [0.727, 8.814, 1.803], [4.271, 10.041, 4.927], [3.734, 10.187, 2.252], [0.632, 1.851, 8.27], [8.198, 3.075, 6.274], [2.977, 7.667, 3.801], [1.655, 1.41, 2.679], [1.94, 0.59, 0.064], [5.009, 5.213, 3.775], [7.7, 9.525, 9.719], [0.177, 9.428, 9.102], [2.341, 7.848, 6.86], [1.927, 5.431, 2.45], [10.341, 3.227, 3.248], [5.181, 2.496, 5.63], [7.232, 6.152, 6.463], [5.831, 1.001, 7.772], [9.558, 4.495, 0.9], [5.284, 7.869, 1.469], [9.412, 0.243, 3.147], [5.998, 4.167, 8.491], [9.157, 7.999, 4.29], [4.552, 1.53, 10.538], [2.422, 7.211, 0.313], [2.992, 10.516, 7.624], [7.431, 5.869, 2.138], [7.11, 3.293, 0.425], [7.224, 6.657, 9.789], [6.63, 0.335, 1.602], [7.588, 0.146, 5.226], [6.107, 7.96, 4.222], [1.392, 5.176, 8.553]], "Zn": [[8.782, 6.33, 0.757], [5.472, 3.28, 3.904], [7.573, 4.449, 7.459], [6.232, 10.048, 8.632], [2.447, 8.915, 5.195], [0.551, 4.243, 1.81], [4.137, 4.956, 8.765], [6.01, 6.192, 5.029], [0.615, 8.62, 7.357], [9.842, 2.669, 7.318], [8.1, 3.972, 2.117], [7.635, 7.585, 3.118], [8.824, 7.24, 5.926], [4.958, 10.272, 0.793], [0.285, 0.596, 9.73], [6.486, 4.899, 10.236], [9.094, 8.345, 9.124], [6.219, 9.429, 5.499], [6.85, 1.713, 6.273], [6.315, 7.015, 8.058], [6.848, 8.177, 0.337], [0.863, 8.233, 10.506], [7.448, 0.642, 3.313], [10.429, 1.559, 2.08], [2.661, 5.249, 0.519], [3.294, 0.297, 9.443], [9.696, 10.597, 5.118], [4.244, 7.475, 10.44], [4.282, 0.7, 6.401], [8.939, 3.102, 10.296], [3.597, 0.945, 3.716], [3.027, 5.661, 4.054], [1.875, 10.309, 1.77], [8.284, 10.523, 0.652], [2.147, 5.974, 7.039]]}}, "run_times": ["melt and quench on the learned potential PET-MAD-S 1.6 (with VASP's single points, to correct its pressure), 6 runs (98 to 102 atoms): 1,596 to 2,956 s each on 16 vCPUs (AMD EPYC, Intel Xeon).", "r²SCAN+rVV10 relaxation in VASP, 6 runs (98 to 102 atoms): 731 to 2,689 s each on 16 vCPUs (AMD EPYC).", "r²SCAN response to a field in VASP, 4 runs (98 to 102 atoms): 1,680 to 2,545 s each on 16 vCPUs (AMD EPYC, Intel Xeon).", "r²SCAN+rVV10 force constants in VASP, 4 runs (98 to 102 atoms): 1,050 to 1,886 s each on 16 vCPUs (AMD EPYC, Intel Xeon).", "r²SCAN+rVV10 elastic constants in VASP, 6 runs (98 to 102 atoms): 1,322 to 2,594 s each on 16 vCPUs (AMD EPYC, Intel Xeon).", "HSE06 levels in VASP, 4 runs (98 to 102 atoms): 202 to 392 s each on 16 vCPUs (AMD EPYC, Intel Xeon).", "r²SCAN optical spectrum in VASP, 4 runs (98 to 102 atoms): 1,255 to 1,804 s each on 16 vCPUs (AMD EPYC)."]}